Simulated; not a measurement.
{"formula": "ScOBr", "space_group": "Pmmn", "property": "refractive index and optical absorption", "method": {"name": "r²SCAN+rVV10 by independent particles, moved to HSE06's gap, without excitons, local fields, phonons or spin–orbit coupling", "program": "dft", "known_error": "In our tests on 54 crystals with direct gaps over 1.2 eV, it missed the refractive index measured below the gap by 3% on average, while Abbe numbers were about a quarter too high, and absorption near the edge was often only half the measured."}, "notes": ["Local fields would lower the index and the absorption most for light polarised perpendicular to its layers. In our tests on four layered semiconductors, that index less the one within the layers was 0.2 to 0.6 too high, so a large birefringence may be half the real one, and a small one many times too small or of the wrong sign.", "The remaining notes are on the crystal's structure and ground state.", "The gap in r²SCAN+rVV10 is typically 20 to 30% too narrow, by our tests."], "caution": "The crystal's structure or ground state is in some doubt; see the notes after the results.", "values": {"refractive_index_at_long_wavelengths": 1.94, "electronic_permittivity": 3.76, "refractive_index_at_589_nm": 1.98, "refractive_index_at_589_nm_by_polarisation": {"along a": 2.07, "along b": 1.89, "along c": 1.99}, "birefringence_at_long_wavelengths": 0.164, "birefringence_at_589_nm": 0.186, "abbe_number": 30, "onset_of_direct_absorption_at_1_per_μm_eV": 5.11, "onset_above_band_gap_eV": 0.3, "onset_of_direct_absorption_at_10_per_μm_eV": 5.3, "direct_absorption_at_589_nm_per_μm": 0, "efficiency_of_an_ideal_solar_cell_0.5_μm_thick_by_direct_absorption_percent": 0.0}, "structure": {"origin_choice": 2, "cell": {"a": 3.547, "b": 3.936, "c": 8.656}, "sites": [["Sc", "2a", 0.25, 0.25, 0.1066], ["O", "2b", 0.25, 0.75, 0.0319], ["Br", "2b", 0.25, 0.75, 0.6654]], "relaxed_in": "r²SCAN+rVV10", "starting_structure": "a calculated one from the Alexandria database"}, "ground_state": {"method": "r²SCAN+rVV10", "program": "dft", "energy_above_hull_meV_per_atom": 0, "magnetic_order": "none"}, "notes_on_the_results": {"notes": ["Every transition is moved up by 1.06 eV, which makes the least direct gap 4.90 eV, as in HSE06. The band gap in HSE06 is 4.81 eV, and without phonons nothing is absorbed between the two.", "The transition across r²SCAN+rVV10's least direct gap, at Γ, is weak: its Kane energy 2|p|²/m is 0.21 eV, as a mean over polarisations (0.00 along a, 0.63 along b and 0.00 along c). The first transition at that point whose mean Kane energy is 1 eV or more lies 0.58 eV higher.", "Some polarisation reaches 1 per μm at 4.95 eV, and at 5.24 eV all of them do, a spread of 0.28 eV. By axis, it is first reached at 5.24 eV along a, 4.95 eV along b and 5.14 eV along c.", "Up to 12 eV, the mean ε₂, smoothed by 0.1 eV, has peaks of 4.5 at 6.5 eV, 6.6 at 8.0 eV, 4.5 at 9.8 eV and 4.3 at 10.7 eV.", "The onsets share the error of HSE06's gap. In our tests on crystals other than halides to which it gave 4 to 6 eV, HSE06 missed 14 measured band gaps by 0.4 eV on average, nearly always too narrow, and 28 edges of absorption by as much, either way.", "The remaining notes are on the crystal's structure and ground state.", "The crystal's relaxation began in space group P-1 with 12 atoms in the primitive cell, and ended within 0.03 Å of the higher symmetry of space group Pmmn.", "Learned potentials relaxed some other structures of this formula and put them higher, and DFT didn't calculate them, so one may still be lower."]}, "run_times": {"this_property": ["HSE06 single point with band energies (6 atoms, 64 k-points, bands at 1 k-point): 8 s on 16 vCPUs (Intel Xeon).", "r²SCAN+rVV10 single point with independent-particle optics (6 atoms, 144 k-points, 72-point k-mesh for the optics, 58 bands, k·p interpolation between the k-points): 36 s on 4 vCPUs (Intel Xeon).", "r²SCAN+rVV10 single point with independent-particle optics (6 atoms, 144 k-points, 1 k-point for the optics, 23 empty bands): 15 s on 4 vCPUs (Intel Xeon).", "Together these used 5.5 vCPU-minutes."]}}